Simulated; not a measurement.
{"fragment": "(CH3)2NNH2", "formula": "C2H8N2", "covered_by": "(MeCp)*, 3 in the cell, or 1.9 a nm²", "abbreviations": {"MeCp": "methylcyclopentadienyl, C6H7"}, "face": "Ir(111)", "about": "Part of a network of reactions for the thermal atomic layer deposition of Ir on itself. The slab was cut from the crystal at rev-vdW-DF2's lattice (a = 3.859 Å), and is 11.1 Å thick, with its lowest 67% of atoms held. In rev-vdW-DF2's tests of this slab with Cl, CO and an adatom, a finer k-mesh than the energies' moved an energy of adsorption by up to 0.02 eV (1.0%), a wider cell (where the site was the same) by 0.05 eV (2.3%), and more held layers by 0.06 eV (2.9%), where the percentages are of those energies' mean size.", "method": "Plane-wave PAW DFT in our DFT code. rev-vdW-DF2 made the structures and vibrations, from starts that learned potentials proposed, and r²SCAN+rVV10, optB88-vdW and RPBE are single points on those structures. optB88-vdW is close kin to rev-vdW-DF2, so their agreement shows little. RPBE has no dispersion, so it binds large fragments too weakly, to the slab and to each other. A star marks what is adsorbed. Energies are electronic, with no zero-point energy unless they say so. PET-MAD ran with D3 dispersion. The slab is Ir150, with its lowest 100 atoms held, in a cell of 1.61 nm² by 27.5 Å, with a dipole correction. Its k-mesh is 2×2 shifted for structures and 3×3 shifted for energies, which are extrapolated from a Gaussian smearing of 0.2 eV. Each energy had a search for lower electronic states. rev-vdW-DF2's also tested for a magnet, and the other methods have spin only where it found one. In a bond or a structure the slab's atoms are marked (s) and the layer's (l), and z is from the slab's highest atom under the layer alone. Atoms count as bonded within 1.22 times the sum of their covalent radii plus 0.1 Å, and hollows of different stacking aren't told apart. Wavenumbers are with the slab held still, so by the reduced mass the stretch of a bond to one of its atoms is too low, by up to about half where that atom is much the lighter. The layer is held still too, so the stretch of a heavy atom's bond to one of its light atoms can be several times too low. The layer's copies are spectators, and whatever the equation names is added to them. Every structure has that same count, which stay whole on the slab but are arranged anew, and its energy is taken against the layer alone, as its own search arranged it, which needn't be the lowest way. What is added can squeeze the spectators into the rest of a small cell, which can cost more than on a wide face at this coverage. Only a metal atom that is added, bare or in a complex, may bond to spectators, and not if one of its ligands is their like. Any other bond to one counts as another species, and so as another step. Whether such a layer would form, or last at a process's temperature, isn't tested here.", "the_layer_alone_in_rev-vdW-DF2": {"copies_by_their_bonds": {"C to 1 Ir (×5)": 3}}, "known_errors": ["Against 9 binding energies of H, O and small molecules on Ru, Rh and Ir, derived from measurements, the mean absolute error was 0.33 eV (29% of the mean size) in rev-vdW-DF2, 0.49 (43%) in r²SCAN+rVV10, 0.33 (29%) in optB88-vdW and 0.29 (25%) in RPBE. In rev-vdW-DF2, all of them were too strong. RPBE's error is mostly that of NH₃ and two alkanes, which it binds too weakly or not at all. In rev-vdW-DF2, 7 differences between them of over 0.2 eV (0.61 on average) were 25% off, and 100% had the right sign. So rev-vdW-DF2 missed our pass mark (0.2 eV and 25%, with differences under 50% off and 85% right in sign). Trends between faces are barely tested. No measured case had a halogen, a precursor or a large ligand, or was on Mo or a compound.", "That check is of clean faces. Among spectators only two values were checked, water's binding among O on Ru and CO's barrier to burning among O on Rh (with 0.44 of a layer, against the measured 0.5), and the mean absolute error was 0.18 eV (20% of the mean size) in rev-vdW-DF2, 0.33 (37%) in r²SCAN+rVV10, 0.18 (21%) in optB88-vdW and 0.27 (30%) in RPBE. These are too few for a pass.", "A lower arrangement may exist. A fragment that is no step's reactant has seldom had such a start.", "Of 161 random states and tops on covered faces, a search twice as long from another seed found one lower by over 0.1 eV for 29 (18%), by 1.12 eV at most, and only a higher one for 25. It found one for 1 of the 2 that had none.", "In 14 random cases with no spin in the narrower cells, VASP's r²SCAN+rVV10 gave the saddles' heights over their two ends within 0.008 eV of this program's on average (1.0% of their mean size), and 0.04 eV at worst."], "search": "The learned potential PET-MAD relaxed 73 starts, and then 32 changes to the lowest. Another learned potential relaxed the lowest again. DFT relaxed 4 of the proposed structures.", "reaction": "(CH3)2NNH2(g) → (CH3)2NNH2*", "its_energy_eV": {"covered": {"rev-vdW-DF2": -1.33, "r²SCAN+rVV10": -1.57, "optB88-vdW": -1.44, "RPBE": 0.01, "range": "1.58 eV, 145% of their mean size (0.24 eV without RPBE)", "signs": "too near zero to tell"}, "clean": {"rev-vdW-DF2": -1.85, "r²SCAN+rVV10": -2.19, "optB88-vdW": -1.83, "RPBE": -0.47}}, "rise_from_the_clean_face_eV": {"rev-vdW-DF2": 0.51, "r²SCAN+rVV10": 0.63, "optB88-vdW": 0.39, "RPBE": 0.48, "range": "0.24 eV, 48% of their mean size (0.24 eV without RPBE)", "signs": "agree"}, "in_rev-vdW-DF2": {"bonded": "N to 1 Ir", "bonded_on_the_clean_face": "N to 1 Ir (×2)", "bonds_to_the_slab_Å": {"N10–Ir(s)": [2.19]}, "own_bonds_Å": {"C1–N5": 1.45, "N5–C6": 1.45, "N5–N10": 1.45}, "bader_charge_e": 0.22, "bader_charges_e": {"C1": 0.32, "N5": -0.66, "C6": 0.32, "N10": -0.64}, "work_function_eV": {"the_layer_alone": 4.01, "with_it": 3.59}, "wavenumbers_cm-1": "55 77 89 128 152 263 270 320 399 408 508 646 773 961 1019 1060 1102 1113 1138 1233 1330 1369 1393 1399 1414 1417 1426 1533 2701 2718 2963 2967 3018 3021 3239 3311", "to_the_nearest_spectators_Å": ["H2–H(l) 2.38", "H4–H(l) 2.66", "C6–H(l) 2.80"], "structure_Å": "C1 0.00 0.00 3.18; H2 -1.03 0.40 3.21; H3 0.55 0.33 4.07; H4 0.50 0.41 2.26; N5 -0.04 -1.45 3.18; C6 1.28 -2.05 3.16; H7 1.20 -3.15 3.16; H8 1.86 -1.77 2.24; H9 1.83 -1.72 4.05; N10 -0.85 -1.95 2.10; H11 -0.93 -2.97 2.22; H12 -1.80 -1.56 2.22; Ir(s) -0.56 -1.77 -0.06; H(l) -1.42 2.69 2.74; H(l) 2.85 1.65 2.39; H(l) 3.75 -3.30 2.73"}, "notes": ["Some of the clean face's values are from a cell of another width."], "run_times": ["a search for a fragment's layers with the learned potential PET-MAD (241 atoms): 2,875 s on 16 vCPUs (AMD EPYC).", "anneals by molecular dynamics, and relaxations with a learned potential, and not DFT (189 atoms): 151 s on one shared H100.", "relaxations with a learned potential, and not DFT, 2 runs (189 to 201 atoms): 2 s each on one shared H100.", "rev-vdW-DF2 relaxation of a slab in our DFT code, 8 runs (189 to 201 atoms): 233 to 686 s each on 16 vCPUs (AMD EPYC, Intel Xeon).", "a run of our DFT code that needed more memory, 2 runs (189 atoms): 253 to 425 s each on 16 vCPUs (AMD EPYC).", "rev-vdW-DF2 single point on a slab in our DFT code, with a search for lower electronic states, 3 runs (189 to 201 atoms): 713 to 916 s each on 32 vCPUs (AMD EPYC).", "a search for a fragment's poses with the learned potential PET-MAD (162 atoms): 706 s on 16 vCPUs (Intel Xeon).", "a search for a fragment's poses among spectators with the learned potential PET-MAD (201 atoms): 790 s on 16 vCPUs (AMD EPYC).", "r²SCAN+rVV10 single point on a slab in our DFT code, with a search for lower electronic states (189 atoms): 792 s on 16 vCPUs (AMD EPYC).", "optB88-vdW single point on a slab in our DFT code, with a search for lower electronic states (189 atoms): 238 s on 16 vCPUs (AMD EPYC).", "RPBE single point on a slab in our DFT code, with a search for lower electronic states (189 atoms): 256 s on 16 vCPUs (AMD EPYC).", "rev-vdW-DF2 single point on a slab in our DFT code, with a search for lower electronic states (189 atoms): 169 s on 16 vCPUs (AMD EPYC).", "rev-vdW-DF2 force constants of an adsorbate by finite differences in our DFT code, 2 runs (201 atoms): 2,304 to 7,455 s each on 16 vCPUs (AMD EPYC, Intel Xeon).", "r²SCAN+rVV10 single point on a slab in our DFT code, with a search for lower electronic states (201 atoms): 423 s on 32 vCPUs (AMD EPYC).", "optB88-vdW single point on a slab in our DFT code, with a search for lower electronic states (201 atoms): 178 s on 32 vCPUs (AMD EPYC).", "RPBE single point on a slab in our DFT code, with a search for lower electronic states (201 atoms): 100 s on 32 vCPUs (AMD EPYC)."]}